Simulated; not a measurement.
{"formula": "CsPbVS4", "space_group": "P2_1/m", "property": "refractive index and optical absorption", "method": {"name": "r²SCAN+rVV10 by independent particles, moved to HSE06's gap, without excitons, local fields, phonons or spin–orbit coupling", "program": "dft", "known_error": "In our tests on 54 crystals with direct gaps over 1.2 eV, it missed the refractive index measured below the gap by 3% on average, while Abbe numbers were about a quarter too high, and absorption near the edge was often only half the measured."}, "notes": ["If p, d or f levels of Pb form a band edge, spin–orbit coupling mixes them, which can brighten a weak or forbidden transition, though not one that parity forbids, and can shrink the spread between polarisations.", "The onsets share the error of HSE06's gap. We have no test on such crystals, and in our tests on other compounds of early transition metals HSE06 was usually wider than the measured gap, mostly an edge of absorption, by 0.4 to 1.0 eV.", "Coordinates of k are in the reciprocal axes of the conventional cell."], "caution": "Some of these results are doubtful; see the notes after them.", "values": {"refractive_index_at_long_wavelengths": 2.48, "electronic_permittivity": 6.14, "refractive_index_at_589_nm": 2.75, "refractive_index_at_589_nm_by_polarisation": {"nearly perpendicular to the ab plane": 2.57, "along b": 2.74, "at 5° from a": 2.94}, "birefringence_at_long_wavelengths": 0.215, "birefringence_at_589_nm": 0.363, "abbe_number": null, "onset_of_direct_absorption_at_1_per_μm_eV": 2.65, "onset_above_band_gap_eV": 0.16, "onset_of_direct_absorption_at_10_per_μm_eV": 2.78, "direct_absorption_at_589_nm_per_μm": 0, "efficiency_of_an_ideal_solar_cell_0.5_μm_thick_by_direct_absorption_percent": 9.5}, "structure": {"cell": {"a": 6.702, "b": 6.858, "c": 9.245, "beta": 108.19}, "sites": [["Cs", "2e", 0.2172, 0.25, 0.4303], ["Pb", "2e", 0.255, 0.25, 0.9502], ["V", "2e", 0.6958, 0.25, 0.8221], ["S", "2e", 0.8882, 0.25, 0.6749], ["S", "2e", 0.891, 0.25, 0.0543], ["S", "4f", 0.5077, 0.5005, 0.2151]], "relaxed_in": "r²SCAN+rVV10", "starting_structure": "a calculated one from the Alexandria database"}, "ground_state": {"method": "r²SCAN+rVV10", "program": "dft", "energy_above_hull_meV_per_atom": 0, "magnetic_order": "none"}, "notes_on_the_results": {"notes": ["Every transition is moved up by 0.71 eV, which makes the least direct gap 2.57 eV, as in HSE06. The band gap in HSE06 is 2.49 eV, and without phonons nothing is absorbed between the two.", "The transition across r²SCAN+rVV10's least direct gap, at the zone-boundary point k = (0.5, 0, −0.5), is forbidden or nearly so: its Kane energy 2|p|²/m is under 0.01 eV. The first transition at that point whose mean Kane energy is 1 eV or more lies 0.95 eV higher.", "Some polarisation reaches 1 per μm at 2.61 eV, and at 2.75 eV all of them do, a spread of 0.14 eV. The first polarisation lies at 30° from a and the last at 42° from c, 84° apart.", "Up to 10 eV, the mean ε₂, smoothed by 0.1 eV, has peaks of 5.5 at 3.4 eV, 7.0 at 4.2 eV and 9.8 at 6.2 eV.", "The mean index rises by 0.3907 from 656 to 486 nm, for an Abbe number of 4.5, which doesn't count, since the crystal absorbs at or near those wavelengths.", "Sunlight (AM1.5G) offers 6.4 mA/cm² above the band gap of 2.49 eV, of which a film 500 nm thick on a mirror, with no reflection at its front, absorbs 4.7 by direct transitions. With only the radiative loss of a perfect absorber with that gap, a film's efficiency would be 9.5%.", "Spin–orbit coupling, which is left out, narrows the least direct gap by 0.08 eV, and may move the onsets by as much.", "The remaining notes are on the crystal's structure and ground state.", "Spin–orbit coupling narrows the gap in r²SCAN+rVV10 little, if at all. In our tests on such compounds of Pb, Bi or Po, that gap was typically 20 to 30% narrower than HSE06's, which may itself be too wide."]}, "run_times": {"this_property": ["HSE06 single point with band energies (14 atoms, 24 k-points, bands at 6 k-points): 15 s on 16 vCPUs (Intel Xeon).", "r²SCAN+rVV10 single point with independent-particle optics (14 atoms, 48 k-points, 24-point k-mesh for the optics, 142 bands, k·p interpolation between the k-points): 3.2 min on 4 vCPUs (Intel Xeon).", "r²SCAN+rVV10 single point with independent-particle optics (14 atoms, 48 k-points, 1 k-point for the optics, 37 empty bands): 41 s on 4 vCPUs (AMD EPYC).", "Together these used 20 vCPU-minutes."]}}